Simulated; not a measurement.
{"formula": "Ca2Pd4Sn3Ge", "space_group": "P-4m2", "property": "electric field gradients and quadrupole couplings", "method": {"name": "r²SCAN", "program": "our DFT code", "known_error": "In our tests on 74 crystals, 83 quadrupole couplings of various elements lay typically 10% from the measured ones, and within 25% four times in five, though small ones can be far off."}, "notes": ["The gradients are for atoms at rest. Vzz is the tensor's principal value of largest size. A coupling is the size of eQVzz/h, for the isotope's tabulated quadrupole moment Q (Stone, IAEA, INDC(NDS)-0833, 2021). A site's number counts its element's sites in the structure's order.", "Spin–orbit coupling is left out, which can move the gradients at and beside Sn. In our tests it moved some heavy elements' by next to nothing, and Bi's in Bi₂Se₃ by over half."], "caution": "Some of these results are doubtful; see the notes after them.", "values": {"sites": {"Ca": {"Vzz_1e21_V_per_m2": 0.69, "asymmetry": 0.32, "Vzz_axis": "along c", "isotope": "43Ca", "quadrupole_coupling_size_MHz": 0.678, "highest_NQR_line_MHz": 0.144}, "Pd1": {"Vzz_1e21_V_per_m2": 2.48, "asymmetry": 0.0, "isotope": "105Pd", "quadrupole_coupling_size_MHz": 39.5, "highest_NQR_line_MHz": 11.9}, "Pd2": {"Vzz_1e21_V_per_m2": 2.52, "asymmetry": 0.0, "isotope": "105Pd", "quadrupole_coupling_size_MHz": 40.2, "highest_NQR_line_MHz": 12.1}, "Pd3": {"Vzz_1e21_V_per_m2": -1.37, "asymmetry": 0.72, "isotope": "105Pd", "quadrupole_coupling_size_MHz": 21.9, "highest_NQR_line_MHz": 6.07}, "Sn1": {"Vzz_1e21_V_per_m2": -14.2, "asymmetry": 0.0}, "Sn2": {"Vzz_1e21_V_per_m2": -1.76, "asymmetry": 0.25}, "Ge": {"Vzz_1e21_V_per_m2": -7.54, "asymmetry": 0.0, "isotope": "73Ge", "quadrupole_coupling_size_MHz": 35.7, "highest_NQR_line_MHz": 5.96}}}, "structure": {"cell": {"a": 4.456, "c": 10.836}, "sites": [["Ca", "2g", 0, 0.5, 0.2548], ["Pd", "1a", 0, 0, 0], ["Pd", "1b", 0.5, 0.5, 0], ["Pd", "2g", 0, 0.5, 0.6276], ["Sn", "1c", 0.5, 0.5, 0.5], ["Sn", "2g", 0, 0.5, 0.8689], ["Ge", "1d", 0, 0, 0.5]], "relaxed_in": "r²SCAN", "starting_structure": "a calculated one from the Alexandria database"}, "ground_state": {"method": "r²SCAN", "program": "our DFT code", "energy_above_hull_meV_per_atom": 45, "magnetic_order": "none"}, "notes_on_the_results": {"notes": ["The gradient at Pd1, Pd2 and Pd3 is what is left of large parts that cancel. In our repeats of gradients over 0.3 × 10²¹ V/m² that passed our other checks, our DFT code's and VASP's sizes differed by over a quarter at 3 of 36 sites of Pd and 12 of 55 of Pt.", "At Pd1, Pd2, Pd3, Sn1, Sn2 and Ge, a coarser mesh of k-points may change the gradient by up to a quarter, or by 0.04 × 10²¹ V/m² where it is small."]}, "run_times": {"this_property": ["Our DFT code, r²SCAN single point with electric field gradients (10 atoms, 1,960 k-points): 35 s on 16 vCPUs (AMD EPYC).", "Our DFT code, r²SCAN single point with electric field gradients (10 atoms, 800 k-points): 59 s on 4 vCPUs (AMD EPYC).", "Together these used 13 vCPU-minutes."]}}